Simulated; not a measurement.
{"property": "formation energy and charge levels of a defect in a 2D semiconductor or insulator", "host": "monolayer BiOCl (matlockite type)", "formula": "BiOCl", "defect": "Sn on a site of Bi", "symbol": "Sn_Bi", "series": ["Atoms on a site of Bi, in monolayer BiOCl, with what is put in changing", "Monolayers with Sn on the site of a cation, with the host changing"], "method": "Plane-wave PAW DFT in our DFT code, on a free-standing monolayer that repeats only in its plane, with no symmetry and no vibrations. r²SCAN+rVV10 made 61 rough relaxations in a cell of 54 sites at one k-point, from different sites, remade bonds, random moves and net spins, and from the lowest neutral shapes among 120 relaxations in the learned potential PET-MAD and in another. r²SCAN+rVV10 relaxed the lowest few at each charge in the main cell of 150 sites at Γ, and HSE06, which has no dispersion here, relaxed the lowest few of those, and each charge's shape at the next. r²SCAN+rVV10 also tried HSE06's lowest. rev-vdW-DF2 relaxed only r²SCAN+rVV10's lowest, or failing that HSE06's. Each of these three functionals has its own lattice, which is held. Forces were brought under 0.025 eV/Å. The charges from −2 to +2 were tried. The screened hybrid is a single point on HSE06's structure. It is r²SCAN with a share of exact exchange that follows the sheet's calculated screening, from 16% at short range to 100% at long range. Spin–orbit coupling is only in the values that name it, which are single points with any moment along the normal. Each listed charge's lowest state in the main cell was tested by our DFT code's search for lower electronic states. A charged cell is corrected to a lone defect by our own form of the dielectric-slab correction (after Komsa and others, Phys. Rev. X 4, 031044), with r²SCAN+rVV10's static polarisabilities and the far atoms' potentials.", "lab_check_and_known_error": "This kind missed its lab check for levels, sites and ionisation energies, and passed it for the type of doping. The levels were measured by tunnelling in Mo and W dichalcogenides on substrates, while these sheets are free, and are themselves uncertain by 0.1 to 0.35 eV. With spin–orbit shifts added, HSE06's one-electron levels missed 21 measured depths by 0.30 eV on average (14% of the gap, against a mark of 10%), mostly by being shallower, and ordered 87% of clearly different pairs rightly. Its charge transition levels missed 12 by 0.29 eV (15%), the screened hybrid's by 0.27 (14%), and both ordered only 55% rightly. HSE06 had the measured type of doping in 24 of 26 cases, and the site, shape or spin in 10 of 14, some of them measured on thicker crystals, and two hosts' ionisation energies missed by 3% on average. Before doubtful measurements were set aside those were 25 of 29, 10 of 15 and, for three hosts, 6%. No formation energy was checked against a measurement. In r²SCAN+rVV10, and mostly in Mo and W dichalcogenides, a cell about twice as large moved formation energies and levels by 0.02 eV on average (under 1% of the mean energy or gap), though a shallow carrier's can move by 0.2. In that functional VASP repeated 49 formation energies to 0.02 eV on average (0.7% of their mean size), and 99 levels to under 0.01 eV (0.3% of the gap). In 59 cases from across this kind, a search with three times the starts found an HSE06 state that was over 0.1 eV lower (4% of a typical gap) at 10 of 195 charges, by up to 0.85 eV, though at none in a Mo or W dichalcogenide.", "definitions": "A defect counts as named while its guests stay near their sites and no other atom leaves its own by most of a bond. Other defects of the same atoms, such as swaps, weren't searched in full. Charge transition levels are thermodynamic, between the lowest shapes and spins found at each charge, and include the weakly screened energy of charging a sheet in vacuum. Of the band gaps, only the screened hybrid's and G₀W₀'s have that energy too, so a level just beyond another method's edge (a negative depth) can be inside a free sheet's gap. The screened hybrid's depths can be a few tenths of an eV too large, as its gap is mostly wider than G₀W₀'s and lacks spin–orbit coupling. A substrate or a dielectric would narrow the gap, and make donors and acceptors shallower. A carrier spreads over the cell if its mean weight on the outer half of the atoms is over 60% of that on all. A charge that is only such a carrier isn't counted, and a method that doesn't hold a charge has no value for its levels. A defect that is positive at mid-gap acts as a donor, and one that is negative as an acceptor, while a neutral one may still be a deep trap. There two charges are given where a level lies within 0.1 eV, and a neutral defect's spread carrier counts as given up. The screening length is 2π times the in-plane polarisability. One-electron levels are Kohn–Sham eigenvalues above that method's valence band, aligned by the far atoms with no charge correction. They're among the ten bands on either side of the last filled one, less those that spread over the cell. Without spin or spin–orbit coupling each holds two electrons. HSE06's solid reservoirs have r²SCAN+rVV10's cells, which are scaled to its own minimum unless they hold layers, chains or molecules. In a limit that is rich in one of the host's elements, the monolayer sets the other's, and no further compound is considered. A method in which the monolayer is unstable against its elements has no such limits. Heights count from the bent sheet, and nearest atoms are in Å from the defect's middle, with z along the normal. Moments are Hirshfeld's. A small v is a vacancy.", "notes": ["At the charge +2, r²SCAN+rVV10 didn't hold a further hole at the defect.", "At the charge -2, r²SCAN+rVV10 didn't hold a further electron at the defect."], "host_values": {"lattice_constants_Å": {"HSE06": [3.855], "r²SCAN+rVV10": [3.851], "rev-vdW-DF2": [3.877]}, "bonds_in_HSE06_Å": {"Bi–O": [2.3], "Bi–Cl": [3.06]}, "band_gap_eV": {"HSE06": 3.77, "screened hybrid": 4.93, "r²SCAN+rVV10": 3.2, "rev-vdW-DF2": 2.75, "r²SCAN+rVV10 with spin–orbit coupling": 2.85, "G₀W₀ from r²SCAN, on HSE06's structure": 4.82}, "valence_band_from_the_vacuum_eV": {"HSE06": -8.18, "screened hybrid": -8.81, "r²SCAN+rVV10": -7.71, "rev-vdW-DF2": -7.66, "r²SCAN+rVV10 with spin–orbit coupling": -7.74}, "static_screening_length_in_r²SCAN+rVV10_Å": 226.0, "carriers_trapped_by_the_perfect_sheet": {"about": "In the same cells and methods, the sheet with no defect was searched for a pair of holes or of electrons that traps itself, from joined atoms and broken bonds, and in HSE06 for a single carrier, from a few distortions. A positive depth means that they are lower trapped than in the band, and a negative one that the state is metastable. No barrier to trapping was calculated, and none of this was checked against a measurement.", "states": [{"carriers": "two electrons", "structure_in_HSE06": "Of the host's atoms, these have drawn together: Bi–Bi from 3.86 to 3.00 Å. Of the host's atoms, these have drawn apart: Bi–O from 2.30 to 2.90 Å and Bi–O from 2.30 to 2.91 Å.", "transition": "(0/-2)", "below_the_conduction_band_eV": {"HSE06": -0.48, "screened hybrid": 0.02, "r²SCAN+rVV10": -0.71}}, {"carriers": "a hole", "structure_in_HSE06": "No bond is made or broken. The largest moment is 0.16 μB, on Bi.", "transition": "(+1/0)", "above_the_valence_band_eV": {"HSE06": -0.05, "screened hybrid": 0.51}}, {"carriers": "two holes", "structure_in_HSE06": "One O lies 1.30 Å sideways from a site of O, with 1 O at 1.45 Å and 2 Bi at 2.29 Å. From it, that site's other neighbours are 3 O at 3.00 (×2) and 3.87 Å and 2 Bi at 3.45 Å.", "transition": "(+2/0)", "above_the_valence_band_eV": {"HSE06": 0.07, "screened hybrid": 0.5, "r²SCAN+rVV10": -0.53}}]}, "formation_energy_eV_per_formula_unit": {"HSE06": -3.67, "r²SCAN+rVV10": -4.31, "rev-vdW-DF2": -4.11}}, "formation_energy_when_neutral_eV": {"from α-Sn and solid Bi (R-3m)": {"HSE06": 0.79, "r²SCAN+rVV10": 0.73, "rev-vdW-DF2": 0.78}}, "charge_with_the_Fermi_level_at_mid_gap": {"HSE06": "+1", "screened hybrid": "+1", "r²SCAN+rVV10": "+1", "rev-vdW-DF2": "+1 or -1"}, "charges_stable_within_the_gap": {"HSE06": [1, -1], "screened hybrid": [1, -1]}, "charge_transition_levels": [{"transition": "(+1/0)", "from_the_vacuum_eV": {"HSE06": -5.69, "screened hybrid": -5.78, "r²SCAN+rVV10": -5.8, "rev-vdW-DF2": -6.05, "r²SCAN+rVV10 with spin–orbit coupling": -5.79}, "above_the_valence_band_eV": {"HSE06": 2.49, "screened hybrid": 3.03, "r²SCAN+rVV10": 1.91, "rev-vdW-DF2": 1.61, "r²SCAN+rVV10 with spin–orbit coupling": 1.95}, "below_the_conduction_band_eV": {"HSE06": 1.28, "screened hybrid": 1.9, "r²SCAN+rVV10": 1.28, "rev-vdW-DF2": 1.14, "r²SCAN+rVV10 with spin–orbit coupling": 0.9}, "notes_on_the_results": {"caution": ["In HSE06 the charge 0 is never the lowest (negative U)."]}}, {"transition": "(0/-1)", "from_the_vacuum_eV": {"HSE06": -6.31, "screened hybrid": -6.25, "r²SCAN+rVV10": -6.13, "rev-vdW-DF2": -6.44, "r²SCAN+rVV10 with spin–orbit coupling": -6.18}, "above_the_valence_band_eV": {"HSE06": 1.87, "screened hybrid": 2.56, "r²SCAN+rVV10": 1.58, "rev-vdW-DF2": 1.22, "r²SCAN+rVV10 with spin–orbit coupling": 1.56}, "below_the_conduction_band_eV": {"HSE06": 1.9, "screened hybrid": 2.37, "r²SCAN+rVV10": 1.61, "rev-vdW-DF2": 1.53, "r²SCAN+rVV10 with spin–orbit coupling": 1.29}, "notes_on_the_results": {"caution": ["In HSE06 the charge 0 is never the lowest (negative U)."]}}, {"transition": "(+1/-1)", "from_the_vacuum_eV": {"HSE06": -6.0, "screened hybrid": -6.01, "r²SCAN+rVV10": -5.96, "rev-vdW-DF2": -6.24, "r²SCAN+rVV10 with spin–orbit coupling": -5.98}, "above_the_valence_band_eV": {"HSE06": 2.18, "screened hybrid": 2.79, "r²SCAN+rVV10": 1.75, "rev-vdW-DF2": 1.42, "r²SCAN+rVV10 with spin–orbit coupling": 1.75}, "below_the_conduction_band_eV": {"HSE06": 1.59, "screened hybrid": 2.14, "r²SCAN+rVV10": 1.45, "rev-vdW-DF2": 1.34, "r²SCAN+rVV10 with spin–orbit coupling": 1.09}}], "agreement_of_the_methods": "HSE06, r²SCAN+rVV10 and rev-vdW-DF2 agree on the sign of the formation energy from the elements, and span 0.06 eV, or 8% of the largest. HSE06, screened hybrid, r²SCAN+rVV10 and rev-vdW-DF2 agree on its charge at mid-gap, though a level lies close to there. From the vacuum, the 4 functionals' (+1/0) levels span 0.36 eV, or 10% of HSE06's gap. From the vacuum, the 4 functionals' (0/-1) levels span 0.31 eV, or 8% of HSE06's gap. From the vacuum, the 4 functionals' (+1/-1) levels span 0.28 eV, or 7% of HSE06's gap.", "states": [{"charge": 1, "method": "HSE06", "net_spin_μB": 0, "structure": "One Sn lies 0.33 Å inwards from a site of Bi, with 4 O at 2.10 Å and 2 Cl at 2.48 Å. From it, that site's other neighbours are 2 Cl at 3.43 Å. Of the host's atoms, these have drawn apart: Bi–Cl from 3.06 to 4.02 Å (×2).", "Bader_charges_e": ["Sn +2.42"], "one_electron_levels_in_the_gap_eV": {"HSE06": [], "r²SCAN+rVV10 with spin–orbit coupling": []}, "charge_correction_eV": 0.54, "nearest_atoms": ["Sn 0.00 0.00 0.93", "O 0.03 1.88 -0.01", "O 1.88 0.03 -0.01", "O -0.03 -1.88 -0.01", "O -1.88 -0.03 -0.01", "Cl -1.24 1.24 2.68", "Cl 1.24 -1.24 2.68", "Cl 2.10 2.10 2.65", "Cl -2.10 -2.10 2.65", "Bi -1.93 -1.93 -1.31", "Bi 1.93 1.94 -1.31", "Bi 1.96 -1.96 -1.28", "Bi -1.96 1.96 -1.28", "Cl 0.00 0.00 -2.66", "Bi -0.07 -3.86 1.25", "Bi 3.86 0.07 1.25", "Bi -3.86 -0.07 1.25", "Bi 0.07 3.86 1.25", "O 1.90 -3.82 0.02", "O 3.82 -1.90 0.02", "O -1.90 3.82 0.02", "O -3.82 1.90 0.02", "O 1.93 3.86 -0.02", "O 3.86 1.93 -0.02", "O -1.93 -3.86 -0.02", "O -3.86 -1.93 -0.02"]}, {"charge": 0, "method": "HSE06", "net_spin_μB": 1, "structure": "One Sn lies 0.25 Å inwards from a site of Bi, with 4 O at 2.16 Å. From it, that site's other neighbours are 4 Cl at 3.15 (×2) and 3.17 (×2) Å.", "largest_moments_μB": ["Sn 0.50", "O 0.06", "O 0.06", "O 0.06", "O 0.06", "Cl 0.05", "Cl 0.05"], "Bader_charges_e": ["Sn +1.94"], "one_electron_levels_in_the_gap_eV": {"HSE06": ["1.13: up, filled, 40% on Sn, 31% on Cl, 24% on O", "2.72: down, empty, 46% on Sn, 26% on O, 22% on Cl, 5% on Bi"], "r²SCAN+rVV10 with spin–orbit coupling": ["1.02: filled", "2.03: empty"]}, "nearest_atoms": ["Sn 0.00 0.00 0.98", "O 0.00 1.89 -0.05", "O 1.90 -0.01 -0.04", "O -1.90 -0.01 -0.04", "O 0.00 -1.90 -0.04", "Cl 1.92 1.91 2.60", "Cl -1.92 1.91 2.60", "Cl 1.92 -1.93 2.60", "Cl -1.92 -1.93 2.60", "Bi 1.94 1.94 -1.31", "Bi -1.94 1.94 -1.31", "Bi -1.94 -1.95 -1.31", "Bi 1.94 -1.95 -1.31", "Cl 0.00 -0.01 -2.69", "Bi 0.00 -3.82 1.25", "Bi 3.82 0.00 1.25", "Bi -3.82 0.00 1.25", "Bi 0.00 3.82 1.25", "O 1.92 3.84 -0.03", "O -1.92 3.84 -0.03", "O 3.84 1.91 -0.03", "O -3.85 1.91 -0.03", "O 3.84 -1.93 -0.03", "O 1.92 -3.85 -0.03", "O -3.85 -1.93 -0.03", "O -1.92 -3.85 -0.03"]}, {"charge": -1, "method": "HSE06", "net_spin_μB": 0, "structure": "One Sn lies 0.06 Å outwards from a site of Bi, with 4 O at 2.36 Å. From it, that site's other neighbours are 4 Cl at 3.22 Å.", "Bader_charges_e": ["Sn +1.47"], "one_electron_levels_in_the_gap_eV": {"HSE06": ["0.88: filled, 38% on Sn, 29% on Cl, 28% on O, 5% on Bi"], "r²SCAN+rVV10 with spin–orbit coupling": ["0.89 (×2): filled"]}, "charge_correction_eV": 0.54, "nearest_atoms": ["Sn 0.00 0.00 1.34", "O 0.00 1.95 0.02", "O -1.96 0.00 0.02", "O 1.95 0.00 0.02", "O 0.00 -1.96 0.02", "Cl 2.06 2.06 2.72", "Cl -2.06 2.05 2.72", "Cl 2.06 -2.06 2.72", "Cl -2.06 -2.06 2.72", "Bi -1.91 -1.91 -1.21", "Bi 1.91 -1.91 -1.21", "Bi -1.91 1.91 -1.21", "Bi 1.91 1.91 -1.21", "Bi 0.00 -3.83 1.28", "Bi -3.83 0.00 1.28", "Bi 0.00 3.83 1.28", "Bi 3.83 0.00 1.28", "Cl 0.00 -0.01 -2.64", "O 1.94 3.86 0.03", "O 1.94 -3.87 0.03", "O 3.86 1.93 0.03", "O -3.86 1.93 0.03", "O -1.94 3.86 0.03", "O -3.86 -1.94 0.03", "O -1.94 -3.87 0.03", "O 3.86 -1.94 0.03"]}], "run_times": ["r²SCAN+rVV10 single point in our DFT code (54 atoms): 20 s on 4 vCPUs (AMD EPYC).", "r²SCAN+rVV10 rough relaxations of the search, up to eight in turn, in our DFT code, 15 runs (54 atoms): 60 to 1,959 s each on 4 vCPUs (AMD EPYC, Intel Xeon).", "relaxations with a learned potential, and not DFT (54 atoms): 16 s on one shared H100.", "relaxations with the learned potential PET-MAD, and not DFT (54 atoms): 230 s on 16 vCPUs (AMD EPYC).", "r²SCAN+rVV10 single point in our DFT code, 5 runs (150 atoms): 66 to 225 s each on 16 vCPUs (AMD EPYC, Intel Xeon).", "r²SCAN+rVV10 relaxation in our DFT code, 5 runs (150 atoms): 95 to 234 s each on 16 vCPUs (AMD EPYC, Intel Xeon).", "HSE06 single point in our DFT code (150 atoms): 15 s on one H200.", "HSE06 relaxation in our DFT code, 7 runs (150 atoms): 14 to 37 s each on one H200.", "HSE06 search for a lower electronic state in our DFT code, 3 runs (150 atoms): 39 to 52 s each on one H200.", "r²SCAN+rVV10 search for a lower electronic state in our DFT code, 3 runs (150 atoms): 169 to 242 s each on 16 vCPUs (AMD EPYC).", "screened hybrid single point in our DFT code (150 atoms): 45 s on one H200.", "screened hybrid single point with a search for a lower electronic state in our DFT code, 3 runs (150 atoms): 48 to 121 s each on one H200.", "rev-vdW-DF2 single point in our DFT code (150 atoms): 45 s on 16 vCPUs (AMD EPYC).", "rev-vdW-DF2 relaxation with a search for a lower electronic state in our DFT code, 3 runs (150 atoms): 79 to 200 s each on 16 vCPUs (AMD EPYC, Intel Xeon).", "r²SCAN+rVV10 spin–orbit single point in our DFT code (150 atoms): 15 s on one H200.", "r²SCAN+rVV10 spin–orbit single point with a search for a lower electronic state in our DFT code, 3 runs (150 atoms): 13 to 36 s each on one H200."]}